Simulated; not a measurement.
{"formula": "SrMg5Bi4", "space_group": "P-3m1", "property": "relaxed structure and formation energy", "method": {"name": "r²SCAN+rVV10", "program": "dft", "known_error": "On compounds with a large volume per atom in our tests, it missed measured formation enthalpies by 0.06 eV per atom and volumes by 1.7% on average. Its competing phases and elements may have used one too. Put on one zero, their energies agreed within 0.13 meV per atom in nine of ten, but about one magnetic run in fifty ended in another state."}, "notes": ["A learned potential took the relaxation's first steps, and DFT finished it. No distortion of lower symmetry was looked for, except any that an order of spins or orbitals brings, so the crystal may be unstable against one.", "The values with spin–orbit coupling rest on a further run, with no atom moved. All the others leave it out. In our tests on four compounds of Pb, formation energies lay 0.12 eV per atom below measured enthalpies on average without the coupling, and 0.03 below with it.", "The hull is built from a list of measured and predicted phases of these elements, in the same method. Most of those were relaxed by a learned potential and then loosely by DFT, which in a few left the potential's cell as it was.", "Without spin–orbit coupling, which lowers free atoms of Tl, Pb, Bi and Po, the cohesive energy is too high.", "A label such as Mg1 counts that element's sites, in the structure's order.", "Our list of phases has no other structure of this formula, so none was compared.", "Without spin–orbit coupling, the gap in r²SCAN+rVV10 of a compound of Pb, Bi or Po can be far wider than the real one, as it is in PbTe and Bi₂Te₃.", "With spin–orbit coupling a gap in r²SCAN+rVV10 is usually too narrow, so it needn't be nearer the real one than the gap without."], "caution": "Some of these results are doubtful; see the notes after them.", "values": {"formation_energy_eV_per_atom": -0.528, "energy_above_hull_meV_per_atom": 4, "cohesive_energy_eV_per_atom": 2.65, "band_gap_eV": 0.57, "gap_is_direct": false, "least_direct_gap_eV": 0.71, "density_g_per_cm3": 5.86, "volume_Å3_per_atom": 29.6, "magnetic_order": "none", "formation_energy_with_spin_orbit_eV_per_atom": -0.501, "band_gap_with_spin_orbit_eV": 0.0, "dimensions_of_bonding": 3, "is_polar": false, "nearest_neighbours_Å": {"Mg–Bi": 2.9, "Sr–Bi": 3.4}, "neighbours": {"Sr": "6 Bi at 3.40 Å [octahedron]", "Mg1": "6 Bi at 3.18 Å [octahedron, angles 84 to 96°]", "Mg2": "4 Bi (3 at 2.90 and 1 at 2.99 Å) and 3 Mg at 3.35 Å", "Mg3": "4 Bi (3 at 2.92 and 1 at 2.95 Å) and 3 Mg at 3.35 Å", "Bi1": "7 Mg (3 at 2.92, 1 at 2.99 and 3 at 3.18 Å)", "Bi2": "4 Mg (3 at 2.90 and 1 at 2.95 Å) and 3 Sr at 3.40 Å"}, "lowest_mixture_of_other_formulas": [{"formula": "Mg3Bi2", "space_group": "P-3m1", "share_of_atoms": 0.5, "formation_energy_eV_per_atom": -0.31, "structure_is_from": "the Materials Project"}, {"formula": "SrMg2Bi2", "space_group": "P-3m1", "share_of_atoms": 0.5, "formation_energy_eV_per_atom": -0.753, "structure_is_from": "the Materials Project"}], "energy_above_that_mixture_meV_per_atom": 4}, "structure": {"cell": {"a": 4.723, "c": 15.323}, "sites": [["Sr", "1a", 0, 0, 0], ["Mg", "1b", 0, 0, 0.5], ["Mg", "2d", "1/3", "2/3", 0.1981], ["Mg", "2d", "1/3", "2/3", 0.6747], ["Bi", "2d", "1/3", "2/3", 0.3935], ["Bi", "2d", "1/3", "2/3", 0.8673]], "relaxed_in": "r²SCAN+rVV10", "before_relaxation": {"source": "a calculated one, made by putting other elements into a structure from the Materials Project or the Crystallography Open Database and relaxing it with the learned potential PET-OMat", "space_group": "P-3m1", "cell": {"a": 4.807, "c": 15.379}, "sites": [["Sr", "1a", 0, 0, 0], ["Mg", "1b", 0, 0, 0.5], ["Mg", "2d", "1/3", "2/3", 0.1987], ["Mg", "2d", "1/3", "2/3", 0.6736], ["Bi", "2d", "1/3", "2/3", 0.3964], ["Bi", "2d", "1/3", "2/3", 0.8683]]}}, "notes_on_the_results": {"notes": ["With a gap as narrow as this crystal's, r²SCAN+rVV10 can put the wrong valley lowest, as it does in Ge.", "The formation energy is relative to fcc Sr (ferromagnetic in r²SCAN+rVV10, unlike the real metal; the moments lower it by about 8 meV per atom), hcp Mg and rhombohedral Bi.", "No moments survive from a start with parallel spins.", "The band gap is indirect, from Γ to a point near k = (0, 0.44, 0.25). The least direct gap lies at Γ. Here k is in the reciprocal axes of the conventional cell.", "With spin–orbit coupling any gap is at most 0.05 eV."]}, "run_times": {"relaxation_and_ground_state": ["r²SCAN+rVV10 single point, 3 runs (10 atoms): from 9 s (54 k-points) to 11 s (36 k-points, spin-polarised) on 4 vCPUs (AMD EPYC), summing to 30 s.", "r²SCAN+rVV10 relaxation (10 atoms, 72 k-points, 5 steps): 9 s on 16 vCPUs (AMD EPYC).", "r²SCAN+rVV10 single point with band energies (10 atoms, 98 k-points, bands at 70 k-points): 8 s on 16 vCPUs (AMD EPYC).", "r²SCAN+rVV10 single point with band energies, 3 runs (10 atoms, 98 k-points): from 10 s (bands at 5 k-points) to 14 s (bands at 19 k-points) on 4 vCPUs (AMD EPYC), summing to 36 s.", "r²SCAN+rVV10+SOC single point with band energies (10 atoms, 54 k-points, bands at 9 k-points): 9 s on 16 vCPUs (AMD EPYC).", "Together these used 11 vCPU-minutes."]}}